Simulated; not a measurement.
{"formula": "SrNb5Se8", "space_group": "C2/m", "property": "surface energy and work function", "of": {"face": "(1 0 0)", "terminations": ["1.5 Se (out of 2 Se), with Nb at 1.13 Å beneath it as cut", "0.5 Se (out of 2 Se), with SrNb at 1.32 Å, 2 Se at 2.67 Å and Nb at 3.81 Å beneath it as cut"]}, "method": {"name": "r²SCAN on a slab", "program": "dft", "known_error": "In our r²SCAN tests on four faces of Fe and Ni, work functions were 0.25 to 1.0 eV too low, and Fe's mean surface energy matched measurement; other magnets' are untested."}, "notes": ["The slab was started in the crystal's magnetic order, and no other was tried at the face.", "The surface stress is rough: in our test on one face of a metal, it went from 0.8 to 1.9 N/m with the mesh and the thickness.", "The cut shares one plane's atoms unevenly between the two sides, and a face that ends in a whole plane can have very different values.", "The cut breaks 13.6 Sr–Se (3.20 to 3.52 Å), 9.0 Nb–Se (2.50 to 2.69 Å) and 6.0 Nb–Nb (3.15 Å) bonds per nm², for the two new faces together.", "The slab's two sides differ, so its energy and stress are their means, and any pair of numbers is in the order of the terminations.", "The slab is bare and stoichiometric. A learned potential (PET-OMat) chose its cut and starting positions, from which r²SCAN relaxed it, with its middle held. A reconstruction may have been missed, and no other thickness was tried."], "caution": "Some of these results are doubtful; see the notes after them.", "structure": {"cell": {"a": 18.331, "b": 3.543, "c": 9.366, "beta": 104.69}, "sites": [["Sr", "2a", 0, 0, 0], ["Nb", "2d", 0, 0.5, 0.5], ["Nb", "4i", 0.1403, 0, 0.486], ["Nb", "4i", 0.2125, 0, 0.8773], ["Se", "4i", 0.0744, 0, 0.689], ["Se", "4i", 0.2603, 0, 0.3408], ["Se", "4i", 0.3544, 0, 0.9988], ["Se", "4i", 0.4223, 0, 0.7045]], "relaxed_in": "r²SCAN", "starting_structure": "a calculated one from the Materials Project", "slab": {"atoms": 56, "thickness_A": 17.7, "surface_cell": {"a": 3.54, "b": 18.73, "gamma": 90.0}}}, "values": {"mean_surface_energy_J_per_m2": 1.0, "work_function_eV": [5.26, 3.45], "mean_tensile_surface_stress_averaged_over_directions_N_per_m": 0.0, "outer_atoms_move_out_from_slab_middle_A": [{"Se": {"least": 0.0, "greatest": 0.17}}, {"Se": 0.07}]}, "ground_state": {"method": "r²SCAN", "program": "dft", "energy_above_hull_meV_per_atom": 110, "magnetic_order": "antiferromagnetic", "kind_of_order_is_decided_in_this_method": false}, "notes_on_the_results": {"notes": ["Relaxing moves Se atoms by up to 1.2 Å, so the values are of a face that has rearranged, and may no longer end as it was cut.", "Another cut of this face, which the learned potential puts about as low or lower, wasn't calculated to the end or failed a check.", "The remaining notes are on the crystal's structure and ground state.", "The magnetic order is undecided, since the lowest states are too close to rank with confidence. DFT often gives a metal weak moments that the real one lacks, so this one's may not be real."]}, "run_times": {"this_property": ["The learned potential PET-OMat, first guess at the structure, which DFT may not use (28 atoms): 9 s on 4 vCPUs (AMD EPYC).", "The learned potential PET-OMat, screening and relaxations of candidate slabs, 3 runs (at most 96 atoms): from 79 s (1 face) to 4.2 min (9 faces) on 16 vCPUs (AMD EPYC), summing to 7.8 min.", "r²SCAN relaxation in a fixed cell, 6 runs (spin-polarised, cell with vacuum): from 4.8 min (28 atoms, 44 k-points, 7 steps) to 22 min (56 atoms, 22 k-points, 10 steps) on 16 vCPUs (AMD EPYC), summing to 74 min.", "r²SCAN single point, 9 runs: from 2.0 min (28 atoms, 432 k-points) to 8.4 min (56 atoms, 48 k-points, spin-polarised, cell with vacuum) on 16 vCPUs (AMD EPYC), summing to 44 min.", "Together these used 33 vCPU-hours.", "These runs were for 5 cuts of its faces together."]}}